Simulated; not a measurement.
{"formula": "In2Se3", "space_group": "Cc", "property": "self-trapping of a carrier as a small polaron", "of": {"carrier": "electron"}, "method": {"name": "r²SCAN+rVV10 supercell at one k-point, searched from several distortions in PBEsol, with the carrier's self-interaction avoided by taking its energy from an orbital of the distorted, neutral cell and its forces from a run with a twentieth of it, and corrected for the cell's size", "program": "VASP 6.6.1, with our DFT code for the permittivities, and pydefect 0.10.1 for the correction", "known_error": "In 34 cases in oxides and halides, of which only three were free holes, it agreed with measurement on whether a carrier traps itself."}, "notes": ["A starting distortion around a single atom was calculated for In, and for no other element.", "Only a few of the crystal's bonds and sites were distorted, so a trap elsewhere isn't ruled out."], "caution": "The crystal's structure or ground state is in some doubt; see the notes after the results.", "structure": {"cell": {"a": 7.093, "b": 12.275, "c": 7.077, "beta": 109.23}, "sites": [["In", "4a", 0, 0.0847, 0], ["In", "4a", 0.0281, 0.2558, 0.5036], ["Se", "4a", 0.1249, 0.4243, 0.3517], ["Se", "4a", 0.138, 0.2669, 0.8956], ["Se", "4a", 0.1781, 0.0801, 0.3912]], "relaxed_in": "r²SCAN+rVV10", "starting_structure": "a calculated one from the Alexandria database"}, "values": {"trapping_energy_eV": 0.0}, "ground_state": {"method": "r²SCAN+rVV10", "program": "our DFT code", "energy_above_hull_meV_per_atom": 9, "magnetic_order": "none"}, "repeats": [{"of": "the study of self-trapping", "report": ["Our DFT code checked the electron's lowest localised state with r²SCAN+rVV10, on VASP's structures and with its own PAW files. It didn't repeat the search or the permittivities. Its orbitals weren't examined, so only VASP's show that the electron is localised, and on which atoms. With VASP's values in brackets, the electron costs 0.85 eV more than a free one (0.84). Its hopping barrier is 0.00 eV (0.00), since a free electron needn't hop.", "Our DFT code only recomputed the energies on VASP's structures."], "run_times": {"this_calculation": ["Our DFT code, r²SCAN+rVV10 single point, 2 runs (50 atoms, 1 k-point): 42 to 57 s each on 4 vCPUs (Intel Xeon).", "Our DFT code, r²SCAN+rVV10 single point with band energies (10 atoms, 4×4×4 k-mesh, bands at 15 k-points): 29 s on 4 vCPUs (Intel Xeon).", "pydefect, finite-size charge corrections: 2 s on 4 vCPUs (Intel Xeon).", "Together these used 8.7 vCPU-minutes."]}}], "notes_on_the_results": {"notes": ["The supercell has 50 atoms, and its images lie 11.6 Å apart. In that cell, at one mean-value k-point, away from Γ, VASP relaxed three starting distortions with PBEsol, in which none bound the electron, and then the likeliest that hadn't stayed localised with r²SCAN+rVV10. In r²SCAN+rVV10, at that k-point, the undistorted cell's lowest empty orbital is 68% on Se and 32% on In, counting only what lies within spheres about the atoms, which would miss much of it if it is s-like.", "No self-trapped electron was found. Held on and around one In (one with 4 Se neighbours), it costs 0.84 eV more than a free electron at the conduction-band bottom, and is on the verge of spreading out. So the trapping energy is given as 0. A large polaron, wider than the cell, isn't ruled out.", "The remaining notes are on the crystal's structure and ground state.", "The crystal lies 9 meV per atom above another structure of this formula, one built by analogy with a form of In₂S₃, in space group I4_1/amd.", "At its size, the gap in r²SCAN+rVV10 is typically 20 to 40% too narrow, by our tests, and can be under half the real one."]}, "run_times": {"this_property": ["Our DFT code, r²SCAN single point, 2 runs (10 atoms): 14 s (36 k-points) and 36 s (135 k-points) on 4 vCPUs (AMD EPYC).", "Our DFT code, r²SCAN single point with band energies, 2 runs (10 atoms, 36 k-points): 15 s (bands at 5 k-points) and 38 s (bands at 64 k-points) on 4 vCPUs (AMD EPYC).", "Our DFT code, r²SCAN DFPT Γ-point phonons, permittivity and Born charges with their ground state (10 atoms, 100 k-points, further k-points of its own for the field's response): 2.2 min on 16 vCPUs (AMD EPYC).", "pydefect, finite-size charge corrections, 2 runs: 2 to 4 s each on 4 vCPUs (AMD EPYC)."]}}